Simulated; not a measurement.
{"material": "Fm-3m VN(100) on Fm-3m HfN(100)", "family": "joints between two conductors", "design": {"substrate": "HfN", "film": "VN", "fit": 1}, "method": "One abrupt interface between two stoichiometric slabs in vacuum, at 0 K, with the film strained to the substrate. Indices are on the axes of each space group's standard setting. Each crystal was relaxed beforehand in r²SCAN+rVV10 in VASP. The learned potential PET-MAD ranked its faces and endings, and with D3 chose the arrangement, and but for magnetic metals and some other magnets set the film's thinning and inner displacements and each slab's far face, which DFT holds as they are. r²SCAN+rVV10 in our DFT code (PAW, 480 eV, dipole correction) relaxed up to 6 Å on each side of the interface, and the same atoms of each slab alone, for up to three pairs of endings. The values are those of the pair with the highest work of separation less the cost of its two cuts, which is the potential's less what the bare slabs gain in DFT.", "check_against_measurements": {"summary": "The works were compared with published values for 30 pairs. The 6 pairs of solid elements, whose values rest on estimated surface energies, were 0.27 J/m² off (root mean square), but the 24 of a metal on a carbide, nitride or boride, mostly measured as liquid drops and then raised by 28% (the median by which the solid metals' calculated surface energies exceed their liquids' measured surface tensions), were 1.3 J/m² too high on average, and their differences hardly beat predicting none (1.15 against 1.26 J/m²). The work functions of 41 faces, nearly all of elements, were 0.31 eV off, and 0.11 eV too low on average. Works between other compounds, and the distance, are unchecked. About a fifth of the library was added after this comparison: most of its magnets, ordered alloys and semimetals, every crystal of over 24 atoms, and those with Pr, Nd or a noble gas.", "properties": {"work of separation": {"bar": "missed, with an error in a change of 1.18 J/m², against a bar of 0.45 and 1.44 for predicting no change", "least_change_taken_as_resolved": "1.45 J/m²"}, "contact potential": {"bar": "missed, with an error in a change of 0.41 eV, against a bar of 0.30 and 0.82 for predicting no change", "least_change_taken_as_resolved": "0.45 eV"}}}, "warnings": ["VN is taken to have no magnetic order, and so has no spin here, whether or not r²SCAN would give it a moment.", "Nothing tests how far the two crystals would react in time, or whether this interface could be grown. Other faces, endings or oxygen contents can give very different values."], "substrate": {"formula": "HfN", "space_group": "Fm-3m", "lattice_lengths_A": [4.514, 4.514, 4.514], "face": "(100)", "cells_in_the_ending": 1, "outer_planes_before_relaxing": "HfN, HfN at 2.3 Å", "on_the_relaxed_bare_face": "each element's outermost atom lies at a depth of 0.0 Å for N and 0.2 Å for Hf", "bare_work_function_eV": 2.15}, "film": {"formula": "VN", "space_group": "Fm-3m", "lattice_lengths_A": [4.099, 4.099, 4.099], "face": "(100)", "cells_in_the_ending": 1, "outer_planes_before_relaxing": "VN, VN at 2.0 Å", "on_the_relaxed_bare_face": "each element's outermost atom lies at a depth of 0.0 Å for N and 0.3 Å for V", "note": "The lattice lengths are the unstrained crystal's, and the bare levels the strained film's.", "bare_work_function_eV": 3.75}, "fit": "5 cells of VN(100) on 4 of HfN(100), with [031] along [011], in 40.8 Å² and 108 atoms; the film is strained by −1.5% and −1.5% in the plane and +1.1% along its normal", "values": {"work_of_separation_J_per_m2": 2.0, "shortest_distance_across_A": 2.32, "contact_potential_eV": 1.6}, "standard_errors": {}, "definitions": {"work_of_separation_J_per_m2": "The energy to part the interface into two relaxed slabs, with the film still strained.", "shortest_distance_across_A": "The shortest distance between an atom of the substrate and one of the film.", "contact_potential_eV": "The film's work function less the substrate's, on the bare faces that join."}, "search": ["the learned potential PET-MAD, with D3's dispersion, relaxed 32 placings, and has a work of separation of 1.85 J/m² for this one", "HfN ends, before relaxing and in one cell of its face, in HfN, HfN at 2.3 Å", "VN ends, before relaxing and in one cell of its face, in VN, VN at 2.0 Å"], "other_endings": [], "bonding": "shortest distance across 2.32 Å (N–Hf, the film's atom first); contacts within 1.17 times their covalent radii and 0.7 Å of both atoms' shortest: N–Hf 9.8 per nm² at 2.32–2.33 Å, V–Hf 9.8 per nm² at 2.92 Å", "structure": {"cell_A": [[6.384, 0.0, 0.0], [0.0, 6.384, 0.0], [0.0, 0.0, 38.4]], "symbols": "Hf N Hf N Hf N Hf N Hf N Hf N Hf N Hf N Hf N Hf N Hf N Hf N Hf N Hf N Hf N Hf N Hf N Hf N Hf N Hf N Hf N Hf N Hf N Hf N V N V N V N V N V N V N V N V N V N V N V N V N V N V N V N V N V N V N V N V N V N V N V N V N V N V N V N V N V N V N", "substrate_atoms": 48, "positions_from_the_learned_potential_A": [[1.6, 1.6, 7.19], [0.01, 6.38, 6.99], [0.0, 6.38, 9.35], [1.6, 1.6, 9.33], [1.6, 1.6, 11.6], [0.0, 0.0, 11.6], [6.38, 0.0, 13.87], [1.6, 1.6, 13.83], [1.59, 1.6, 16.1], [6.37, 0.0, 16.2], [6.29, 0.11, 18.52], [1.59, 1.6, 18.27], [1.6, 4.79, 7.19], [0.01, 3.19, 6.99], [0.0, 3.19, 9.35], [1.6, 4.79, 9.33], [1.6, 4.79, 11.6], [0.0, 3.19, 11.6], [6.38, 3.2, 13.87], [1.6, 4.79, 13.83], [1.59, 4.79, 16.09], [6.38, 3.2, 16.2], [0.11, 3.28, 18.5], [1.59, 4.79, 18.22], [4.79, 1.6, 7.19], [3.2, 6.38, 6.99], [3.19, 6.38, 9.35], [4.79, 1.6, 9.33], [4.79, 1.6, 11.6], [3.19, 0.0, 11.6], [3.19, 6.38, 13.87], [4.79, 1.6, 13.83], [4.78, 1.6, 16.09], [3.19, 6.38, 16.2], [3.08, 6.3, 18.53], [4.79, 1.6, 18.22], [4.79, 4.79, 7.19], [3.2, 3.19, 6.99], [3.19, 3.19, 9.35], [4.79, 4.79, 9.33], [4.79, 4.79, 11.6], [3.19, 3.19, 11.6], [3.19, 3.19, 13.87], [4.79, 4.79, 13.86], [4.78, 4.79, 16.12], [3.2, 3.2, 16.2], [3.27, 3.09, 18.51], [4.78, 4.79, 18.41], [3.05, 5.51, 31.14], [4.97, 4.88, 31.41], [3.69, 1.04, 29.34], [3.05, 5.51, 29.21], [3.05, 5.51, 27.16], [3.69, 1.05, 27.16], [3.52, 0.96, 25.21], [2.88, 5.45, 25.05], [2.88, 5.42, 22.87], [3.56, 0.94, 23.12], [3.5, 1.05, 21.16], [2.87, 5.51, 20.75], [4.33, 2.96, 31.14], [6.25, 2.32, 31.41], [4.97, 4.87, 29.34], [4.33, 2.96, 29.21], [4.33, 2.96, 27.16], [4.97, 4.88, 27.16], [4.74, 4.78, 25.23], [4.12, 2.9, 25.05], [4.16, 2.88, 22.89], [4.79, 4.78, 23.0], [4.79, 4.79, 20.96], [4.05, 2.89, 20.74], [0.5, 4.24, 31.14], [2.42, 3.6, 31.41], [1.14, 6.15, 29.34], [0.5, 4.23, 29.21], [0.5, 4.24, 27.16], [1.14, 6.15, 27.16], [0.93, 6.0, 25.23], [0.28, 4.14, 25.05], [0.31, 4.2, 22.88], [0.97, 6.1, 23.12], [1.02, 6.02, 21.15], [0.3, 4.07, 20.73], [1.77, 1.68, 31.14], [3.69, 1.05, 31.41], [2.41, 3.59, 29.34], [1.78, 1.68, 29.21], [1.78, 1.68, 27.16], [2.41, 3.6, 27.16], [2.16, 3.58, 25.23], [1.59, 1.61, 25.15], [1.7, 1.63, 23.07], [2.24, 3.54, 23.12], [2.13, 3.54, 21.15], [1.56, 1.6, 21.14], [5.61, 0.41, 31.14], [1.14, 6.15, 31.41], [6.24, 2.32, 29.34], [5.61, 0.4, 29.21], [5.61, 0.41, 27.16], [6.24, 2.32, 27.16], [5.97, 2.2, 25.23], [5.44, 0.3, 25.06], [5.44, 0.3, 22.87], [6.09, 2.25, 23.1], [5.95, 2.17, 21.15], [5.48, 0.31, 20.74]], "relaxed_positions_A": [[1.6, 1.6, 7.19], [0.01, 6.38, 6.99], [0.0, 6.38, 9.35], [1.6, 1.6, 9.33], [1.6, 1.6, 11.6], [0.0, 0.0, 11.6], [6.37, -0.01, 13.89], [1.6, 1.6, 13.83], [1.6, 1.6, 16.12], [6.38, 0.01, 16.21], [6.3, 0.1, 18.54], [1.6, 1.6, 18.28], [1.6, 4.79, 7.19], [0.01, 3.19, 6.99], [0.0, 3.19, 9.35], [1.6, 4.79, 9.33], [1.6, 4.79, 11.6], [0.0, 3.19, 11.6], [6.37, 3.21, 13.89], [1.6, 4.79, 13.82], [1.6, 4.79, 16.11], [6.39, 3.19, 16.22], [0.1, 3.27, 18.54], [1.6, 4.79, 18.24], [4.79, 1.6, 7.19], [3.2, 6.38, 6.99], [3.19, 6.38, 9.35], [4.79, 1.6, 9.33], [4.79, 1.6, 11.6], [3.19, 0.0, 11.6], [3.2, 6.37, 13.89], [4.79, 1.6, 13.82], [4.79, 1.6, 16.11], [3.18, 6.38, 16.21], [3.09, 6.3, 18.54], [4.79, 1.6, 18.24], [4.79, 4.79, 7.19], [3.2, 3.19, 6.99], [3.19, 3.19, 9.35], [4.79, 4.79, 9.33], [4.79, 4.79, 11.6], [3.19, 3.19, 11.6], [3.21, 3.2, 13.89], [4.79, 4.79, 13.83], [4.79, 4.79, 16.1], [3.19, 3.18, 16.21], [3.27, 3.09, 18.54], [4.79, 4.79, 18.37], [2.87, 5.43, 31.19], [4.79, 4.79, 31.46], [3.51, 0.96, 29.39], [2.87, 5.43, 29.25], [2.87, 5.43, 27.21], [3.51, 0.96, 27.21], [3.6, 1.01, 25.26], [2.91, 5.47, 25.08], [2.85, 5.41, 22.91], [3.5, 0.93, 23.12], [3.58, 1.05, 21.18], [2.91, 5.52, 20.72], [4.15, 2.88, 31.19], [6.07, 2.24, 31.46], [4.79, 4.79, 29.39], [4.15, 2.87, 29.25], [4.15, 2.88, 27.21], [4.79, 4.79, 27.21], [4.78, 4.79, 25.27], [4.12, 2.91, 25.08], [4.17, 2.85, 22.91], [4.79, 4.79, 22.96], [4.79, 4.79, 21.02], [4.06, 2.91, 20.72], [0.32, 4.15, 31.19], [2.24, 3.52, 31.46], [0.96, 6.06, 29.39], [0.32, 4.15, 29.25], [0.32, 4.16, 27.21], [0.96, 6.07, 27.21], [1.01, 5.99, 25.26], [0.28, 4.12, 25.08], [0.34, 4.17, 22.91], [0.92, 6.08, 23.12], [1.05, 5.99, 21.19], [0.29, 4.06, 20.72], [1.6, 1.6, 31.19], [3.52, 0.96, 31.46], [2.23, 3.51, 29.39], [1.6, 1.6, 29.25], [1.6, 1.6, 27.21], [2.23, 3.52, 27.21], [2.18, 3.6, 25.26], [1.6, 1.6, 25.18], [1.6, 1.6, 23.07], [2.26, 3.5, 23.12], [2.14, 3.59, 21.18], [1.6, 1.6, 21.09], [5.43, 0.32, 31.19], [0.96, 6.07, 31.46], [6.06, 2.23, 29.39], [5.43, 0.32, 29.25], [5.43, 0.32, 27.21], [6.06, 2.24, 27.21], [5.98, 2.18, 25.26], [5.46, 0.28, 25.08], [5.41, 0.34, 22.91], [6.08, 2.27, 23.12], [5.99, 2.15, 21.19], [5.51, 0.29, 20.72]], "largest_force_eV_per_A": 0.06}, "run_times": ["structure search with the learned potential PET-MAD and D3 (108 atoms): 166 s on 16 vCPUs (AMD EPYC).", "r²SCAN+rVV10 relaxation of a slab in our DFT code, 3 runs (48 to 108 atoms): 93 to 1,442 s each on 16 vCPUs (AMD EPYC).", "r²SCAN+rVV10 single point of a slab in our DFT code, 3 runs (48 to 108 atoms): 39 to 318 s each on 16 vCPUs (AMD EPYC)."]}